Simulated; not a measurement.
{"formula": "K3TlCe2Se6", "space_group": "C2/m", "property": "refractive index and optical absorption", "method": {"name": "r²SCAN+rVV10 by independent particles, moved to HSE06's gap, without excitons, local fields, phonons or spin–orbit coupling", "program": "dft", "known_error": "In our tests on 54 crystals with direct gaps over 1.2 eV, it missed the refractive index measured below the gap by 3% on average, while Abbe numbers were about a quarter too high, and absorption near the edge was often only half the measured."}, "notes": ["The onsets share the error of HSE06's gap. In our three tests on gaps that end in an empty f level, HSE06 without spin–orbit coupling lay 0 to 1.1 eV above the measured optical gap.", "Coordinates of k are in the reciprocal axes of the conventional cell.", "The remaining notes are on the crystal's structure and ground state.", "r²SCAN leaves the 4f electron of trivalent Ce at the Fermi level, which can make an insulator a metal. A partly filled 4f shell has several states in r²SCAN, and a calculation can end in one that is up to 0.1 eV per atom above the lowest.", "Without spin–orbit coupling, a narrow gap in r²SCAN+rVV10 of a compound of Sb, Te, Hg or Tl can be too wide as well as too narrow."], "caution": "Some of these results are doubtful; see the notes after them.", "structure": {"cell": {"a": 7.598, "b": 13.109, "c": 7.842, "beta": 108.8}, "sites": [["K", "2a", 0, 0, 0], ["K", "4g", 0, 0.3467, 0], ["Tl", "2d", 0, 0.5, 0.5], ["Ce", "4h", 0, 0.1682, 0.5], ["Se", "4i", 0.2036, 0, 0.7083], ["Se", "8j", 0.2436, 0.184, 0.2864]], "relaxed_in": "r²SCAN+rVV10", "starting_structure": "a calculated one from the Alexandria database"}, "values": {"refractive_index_at_long_wavelengths": 2.59, "electronic_permittivity": 6.7, "refractive_index_at_589_nm": 3.28, "refractive_index_at_589_nm_by_polarisation": {"perpendicular to the ab plane": 2.77, "along a": 3.52, "along b": 3.53}, "birefringence_at_long_wavelengths": 0.384, "birefringence_at_589_nm": 0.766, "abbe_number": null, "onset_of_direct_absorption_at_1_per_μm_eV": 1.34, "onset_above_band_gap_eV": 0.15, "onset_of_direct_absorption_at_10_per_μm_eV": 1.81, "direct_absorption_at_589_nm_per_μm": 11, "efficiency_of_an_ideal_solar_cell_0.5_μm_thick_by_direct_absorption_percent": 27.5}, "ground_state": {"method": "r²SCAN+rVV10", "program": "dft", "energy_above_hull_meV_per_atom": 23, "magnetic_order": "none"}, "notes_on_the_results": {"notes": ["Every transition is moved up by 0.63 eV, which makes the least direct gap 1.19 eV, as in HSE06. That is also its band gap.", "The transition across r²SCAN+rVV10's least direct gap, at the zone-boundary point k = (0, 0, 0.5), is forbidden or nearly so: its Kane energy 2|p|²/m is under 0.01 eV. The first transition at that point whose mean Kane energy is 1 eV or more lies 2.87 eV higher.", "Some polarisation reaches 1 per μm at 1.33 eV, and at 1.63 eV all of them do, a spread of 0.30 eV. The first polarisation lies along b and the last perpendicular to the ab plane, 90° apart. In between, the strongest absorption falls back to 1.9 per μm, at 1.63 eV.", "Up to 8 eV, the mean ε₂, smoothed by 0.1 eV, has peaks of 3.9 at 1.9 eV, 5.5 at 2.3 eV, 4.7 at 4.0 eV and 8.8 at 5.5 eV.", "Light of 589 nm lies above the direct gap, so the index there is the real part of a complex one, which we haven't tested and which can change fast with the wavelength. The mean index rises by 0.3058 from 656 to 486 nm, for an Abbe number of 7.5, which doesn't count, since the crystal absorbs at or near those wavelengths.", "Sunlight (AM1.5G) offers 40.7 mA/cm² above the band gap of 1.19 eV, of which a film 500 nm thick on a mirror, with no reflection at its front, absorbs 33.6. With only the radiative loss of a perfect absorber with that gap, a film's efficiency would be 27.5%. That is as uncertain as the absorption near the edge.", "The shift exceeds the gap that it corrects, so the strength of the absorption near the edge is uncertain. If p, d or f levels of Tl form a band edge, spin–orbit coupling mixes them, which can brighten a weak or forbidden transition, though not one that parity forbids, and can shrink the spread between polarisations. r²SCAN+rVV10 misplaces the f levels of Ce, so the transitions from or to them are unreliable.", "Spin–orbit coupling, which is left out, narrows the least direct gap by 0.15 eV, and may move the onsets by as much.", "The remaining notes are on the crystal's structure and ground state.", "Its Ce comes out tetravalent, with no moment, which is doubtful in a compound without N, O, F or Cl: in our tests Ce was trivalent in all 30 such compounds that had a gap and a measured structure, though most of their formulas ask for that. So the real crystal, if it exists, may have moments on Ce, and then a narrower gap or none, whatever the method's usual error."]}, "run_times": {"this_property": ["HSE06 single point with band energies (12 atoms, 36 k-points, bands at 3 k-points): 2.8 min on 16 vCPUs (Intel Xeon).", "r²SCAN+rVV10 single point with independent-particle optics (12 atoms, 100 k-points, 169 bands, k·p interpolation between the k-points): 48 s on 16 vCPUs (Intel Xeon).", "r²SCAN+rVV10 single point with independent-particle optics (12 atoms, 100 k-points, 1 k-point for the optics, 44 empty bands): 47 s on 16 vCPUs (Intel Xeon).", "Together these used 70 vCPU-minutes."]}}